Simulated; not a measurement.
{"formula": "Ba3SeF3", "space_group": "R-3", "property": "electronic permittivity and Born charges", "method": {"name": "HSE06 perturbation theory, with the ions held, on the structure from r²SCAN+rVV10", "program": "dft", "known_error": "In our tests of HSE06 on 19 crystals without moments, the electronic permittivity was typically 2% from the measured one, and at worst 35% too low."}, "notes": ["The structure's stability wasn't tested in HSE06."], "caution": "Some of these results are doubtful; see the notes after them.", "values": {"electronic_permittivity": null, "refractive_index": null, "principal_refractive_indices": null, "birefringence": null, "reflectance_below_the_gap": null, "electronic_polarisability_Å3_per_formula_unit": null, "electronic_permittivity_tensor": null, "born_charges_e": null}, "structure": {"cell": {"a": 7.73, "c": 22.329}, "sites": [["Ba", "18f", 0.0003, 0.3293, 0.088], ["Se", "6c", 0, 0, 0.3333], ["F", "18f", 0.0019, 0.6678, 0.4604]], "relaxed_in": "r²SCAN+rVV10", "starting_structure": "a calculated one from the Alexandria database"}, "ground_state": {"method": "r²SCAN+rVV10", "program": "dft", "energy_above_hull_meV_per_atom": 65, "magnetic_order": "none"}, "notes_on_the_results": {"notes": ["The numbers that follow are only as calculated, and are too unsure to count as results. The response to a field didn't converge with the k-points of our usual mesh, and no finer one was run.", "Electronic permittivity ε∞, with the ions held: 4.51 in the plane of a and b and 4.32 along c, with a mean of 4.44. Well below the gap and above the vibrations, the mean gives a refractive index of 2.108, and the birefringence is 0.044, with the lower index for a field along c.", "Born charges in e, as means over directions: Ba +2.41, Se −2.17 (principal values −2.53, −2.53 and −1.43), F −1.69 (principal values −2.15, −1.63 and −1.29).", "Where the gap without exact exchange is narrow or closed, as it is here, HSE06's electronic permittivity can be far off.", "The remaining notes are on the crystal's structure and ground state.", "In r²SCAN+rVV10, a gap as narrow as this crystal's is often half the real one, or less."]}, "run_times": {"this_property": ["HSE06 single point (14 atoms, 25 k-points): 16 s on 16 vCPUs (Intel Xeon).", "HSE06 DFPT permittivity and Born charges with their ground state (14 atoms, 25 k-points): 14 min on 32 vCPUs (Intel Xeon).", "Together these used 7.5 vCPU-hours."]}}